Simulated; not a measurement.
{"formula": "TmCoGa5", "space_group": "P4/mmm", "property": "vacancy", "of": {"defect": "Ga vacancy", "site": ["Ga", "1c", 0.5, 0.5, 0], "charge": 0}, "method": {"name": "r²SCAN supercell, relaxed in a fixed cell", "program": "our DFT code", "known_error": "In 25 pure metals the vacancy's energy was 0.3 eV from the measured one on average and up to 1.1 eV off; no alloy or metallic compound was checked, and of magnetic compounds only two oxides, whose O vacancies were 0.3 and 0.9 eV too high."}, "notes": ["It is in a supercell of 56 atoms that repeats every 10.7 Å.", "The 4f electrons of Tm are held in the core, so their moments are left out, and their number can't change beside a vacancy.", "In the compound the chemical potential of Ga is at most its element's, and wherever it is lower, the vacancy costs less by as much.", "An element's sites are numbered in the order in which the structure lists them.", "The remaining notes are on the crystal's structure and ground state.", "Tm is calculated as trivalent, with its 4f electrons held in the core, so their moment and levels are left out. Its PAW file is pslibrary's, regenerated with an added f projector that was set by agreement with VASP."], "values": {"formation_energy_with_its_atom_put_in_its_element_eV": 1.09, "the_same_with_no_atom_moved_eV": 1.2, "element_as": "α-Ga (space group Cmce)", "change_of_net_moment_without_4f_moments_muB": 0.0}, "structure": {"cell": {"a": 4.158, "c": 6.7}, "sites": [["Tm", "1a", 0, 0, 0], ["Co", "1b", 0, 0, 0.5], ["Ga", "1c", 0.5, 0.5, 0], ["Ga", "4i", 0, 0.5, 0.3096]], "relaxed_in": "r²SCAN", "starting_structure": "a calculated one from the Materials Project"}, "ground_state": {"method": "r²SCAN", "program": "our DFT code", "energy_above_hull_meV_per_atom": 0, "magnetic_order_without_4f_moments": "none"}, "notes_on_the_results": {"notes": ["Of the sites that DFT relaxed, the cheapest is Ga1.", "Relaxing moves the nearest atoms: 8 Ga by 0.07 Å inwards; 4 Tm by 0.01 Å outwards.", "A learned potential (PET-OMat) gave DFT its first guesses, and found no other low minimum by pushing the atoms around this vacancy. Also relaxed: Ga2, 0.11 eV higher (its largest move is Ga's 1.28 Å and its shortest new contact is Ga–Ga at 3.16 Å)."]}, "run_times": {"this_property": ["The learned potential PET-OMat, relaxations of a supercell with a vacancy (55 atoms, 2 defect positions): 53 s on 16 vCPUs (AMD EPYC).", "Our DFT code, r²SCAN relaxation in a fixed cell, 4 runs (16 k-points): from 25 s (56 atoms, 4 steps) to 66 s (55 atoms, 8 steps) on 16 vCPUs (Intel Xeon), summing to 2.8 min.", "Our DFT code, r²SCAN single point, 9 runs (55 atoms): from 30 s (16 k-points) to 5.3 min (192 k-points) on 16 vCPUs (Intel Xeon), summing to 14 min.", "Our DFT code, r²SCAN single point, 3 runs: from 9 s (7 atoms, 128 k-points) to 76 s (55 atoms, 16 k-points) on 4 vCPUs (Intel Xeon), summing to 1.9 min.", "Together these used 4.9 vCPU-hours.", "Its runs, timed or not, include those on the perfect crystal, but not any shared ones behind its element's energy."]}}